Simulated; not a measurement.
{"formula": "SrEuAg2Sb2", "space_group": "P-3m1", "property": "band gap", "method": {"name": "HSE06, without phonons or spin–orbit coupling", "program": "our DFT code", "known_error": "In our tests on three rock-salt chalcogenides of divalent europium, HSE06's gap was 1 to 1.5 eV narrower than the measured one, and we have no test on its other compounds."}, "notes": ["Whether the gap is direct is judged in the zone of the magnetic cell, which is twice as large as the crystal's primitive cell and folds its bands.", "With divalent europium this gap depends on the code: VASP's is usually about 0.3 eV narrower than our DFT code's.", "HSE06 with spin–orbit coupling isn't set up here for magnets.", "Spin–orbit coupling, which is left out, may change this gap.", "The remaining notes are on the crystal's structure and ground state.", "r²SCAN can make the volume of a compound of divalent Eu 5% too small."], "caution": "The crystal's structure or ground state is in some doubt; see the notes after the results.", "values": {"band_gap_eV": 0.13, "gap_type": "indirect", "least_direct_gap_eV": 0.84, "band_gap_with_spin_orbit_eV": null}, "structure": {"cell": {"a": 4.751, "c": 8.368}, "sites": [["Sr", "1a", 0, 0, 0], ["Eu", "1b", 0, 0, 0.5], ["Ag", "2d", "1/3", "2/3", 0.2623], ["Sb", "2d", "1/3", "2/3", 0.7437]], "relaxed_in": "r²SCAN+rVV10", "starting_structure": "a calculated one from the Open Quantum Materials Database"}, "ground_state": {"method": "r²SCAN+rVV10", "program": "our DFT code", "energy_above_hull_meV_per_atom": 2, "band_gap_eV": 0.0, "band_gap_with_spin_orbit_eV": 0.0, "magnetic_order": "antiferromagnetic", "kind_of_order_is_decided_in_this_method": false}, "notes_on_the_results": {"notes": ["The remaining notes are on the crystal's structure and ground state.", "The magnetic order is undecided, since the lowest states are too close to rank with confidence.", "r²SCAN puts europium's filled 4f states too high, which often closes a gap. In that functional the crystal's electrons nearly fill whole bands, so the real one may well be a semiconductor.", "Spin–orbit coupling takes the ground state's density of states at the Fermi level from 0.09 to 0.22 per eV per atom.", "r²SCAN+rVV10 can choose the wrong magnetic order in a metal."]}, "run_times": {"this_property": ["Our DFT code, HSE06 single point (12 atoms, 72 k-points, spin-polarised): 63 s on 16 vCPUs (Intel Xeon).", "Our DFT code, HSE06 single point (12 atoms, 72 k-points, spin-polarised): 55 s on 32 vCPUs (Intel Xeon).", "Our DFT code, PBEsol+U single point, 2 runs (12 atoms, 9 k-points, spin-polarised): 8 s each on 4 vCPUs (Intel Xeon).", "Our DFT code, PBEsol+U search for the lowest filling of the orbitals (12 atoms, 9 k-points, spin-polarised, light settings): 30 s on 4 vCPUs (Intel Xeon).", "Our DFT code, HSE06 single point with band energies (12 atoms, 72 k-points, bands at 4 k-points, spin-polarised): 2.7 min on 16 vCPUs (Intel Xeon).", "Together these used 93 vCPU-minutes."]}}